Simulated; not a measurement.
{"material": "amorphous Si₇₉N₂₁ at 2.633 g/cm³", "family": "covalent amorphous films", "design": {"base": "Si", "second": "N", "second_percent": 21, "third": null, "third_percent": 0, "fourth": null, "fourth_percent": 0, "packing": 105}, "nominal_atomic_percent": {"N": 21.0, "Si": 79.0}, "method": "One cell of this glass, which learned potentials quenched from the melt and DFT then relaxed. One cell's values scatter about the glass's. Springs hindered gas molecules from forming while it was hot, and where there is Si they also hinder any O from bonding to C or H. The density is an input. So fast a quench leaves far more dangling bonds than a real film has, and the composition may really crystallise or unmix. VASP then calculated the cells in r²SCAN+rVV10 at one k-point, without spin. A cell counts as relaxed if no force is over 0.15 eV/Å. A learned potential proposes how the ions follow a strain or a field, and directions in which it slides are pinned. That can leave one cell's modulus a fifth too high. The moduli are Voigt's averages, an upper bound. Neighbours are counted within 0.4 Å of the sum of their covalent radii but not across four-membered rings, and their means are over the atoms other than hydrogen. The mean bond length averages each kind of bond's median, and leaves out bonds to hydrogen. The formation energy is from the elements' crystals and molecules, whose runs had their own cutoff and k-meshes, with no correction. The electrons' responses are plain r²SCAN's. The spectrum is of independent electrons on a finer mesh, with the empty bands raised by HSE06's shift. The index is at 633 nm, from ε∞ in a finite field, with that spectrum's dispersion. A defect's absorption can pull a cell's index below √ε∞.", "check_against_measurements": {"summary": "Against measurements on deposited films, at their measured densities, this method's mean error, and its root-mean-square error in a change, were: Young's modulus 15% high and 31% (9 cases, and 4 with no value); index 31% high and 76% (10 cases, and 7 with no value); dielectric constant κ 4% low and 23% (13 cases, and 1 with no value). Over amorphous materials of all sorts, they were 1% high and 2% for 50 bond lengths, and 1% high and 13% for 53 coordination numbers. The index did no better than predicting no change. No formation energy or thermal conductivity was compared.", "properties": {"Young's modulus": {"bar": "missed, with an error in a change of 31%, against a bar of 22% and 143% for predicting no change", "least_change_taken_as_resolved": "37%"}, "dielectric constant κ": {"bar": "missed, with an error in a change of 23%, against a bar of 15% and 40% for predicting no change", "least_change_taken_as_resolved": "27%"}, "mean bond length": {"bar": "missed, with an error in a change of 2.7% among films, against a bar of 2% and 22% for predicting no change", "least_change_taken_as_resolved": "4%"}, "mean coordination number": {"bar": "missed, with an error in a change of 13% (15% among films), against a bar of 10% and 69% for predicting no change", "least_change_taken_as_resolved": "17%"}}, "failed": {"refractive index": "an error in a change of 76%, against a bar of 3.5% and 18% for predicting no change"}}, "atoms_in_the_cell": {"N": 20, "Si": 77}, "density_g_per_cm3": 2.633, "youngs_modulus_gpa": 135.979, "mean_coordination": 3.835, "mean_bond_length_angstrom": 2.164, "formation_energy_ev_per_atom": -0.117, "pressure_gpa": 1.551, "bulk_modulus_gpa": 94.204, "shear_modulus_gpa": 53.985, "hse06_gap_between_levels_at_gamma_ev": 0.382, "failures": ["It gave no response to a field. Its gap in r²SCAN is under 0.25 eV, which is too narrow for a finite field."], "structure_from_the_learned_potential": {"cubic_cell_side_angstrom": 11.549, "positions_angstrom": {"N": [[3.818, 3.37, 7.245], [7.399, 4.127, 10.443], [9.957, 0.946, 0.62], [5.421, 10.456, 7.596], [1.315, 4.496, 6.719], [1.899, 4.7, 3.841], [2.769, 0.542, 7.443], [2.246, 4.218, 9.578], [5.255, 4.928, 8.931], [11.229, 3.209, 4.637], [4.537, 4.169, 11.484], [0.038, 3.787, 1.87], [3.287, 6.104, 7.697], [5.87, 2.293, 9.869], [2.202, 2.233, 5.252], [2.097, 5.228, 0.849], [3.743, 8.526, 6.391], [5.333, 7.878, 8.68], [3.563, 6.508, 10.412], [6.576, 1.046, 6.615]], "Si": [[3.089, 4.968, 10.988], [6.88, 7.203, 0.317], [10.16, 0.692, 2.347], [4.143, 11.218, 3.921], [2.584, 9.655, 9.515], [8.062, 5.71, 10.318], [8.645, 8.593, 8.414], [6.517, 1.897, 1.856], [1.165, 8.947, 4.066], [1.701, 4.138, 2.161], [5.407, 8.871, 3.644], [10.777, 8.695, 9.382], [2.637, 4.486, 7.87], [8.347, 3.57, 2.14], [1.0, 0.187, 7.43], [11.38, 9.857, 11.328], [6.591, 8.473, 9.778], [4.798, 3.532, 1.552], [8.12, 9.125, 0.983], [5.7, 3.949, 10.251], [10.317, 9.312, 1.748], [8.565, 5.043, 5.121], [7.988, 0.647, 3.319], [0.263, 6.631, 9.436], [3.176, 5.883, 4.178], [5.253, 4.974, 3.346], [0.336, 11.166, 3.662], [7.263, 2.605, 6.888], [3.306, 9.353, 4.924], [2.498, 1.468, 11.264], [5.845, 2.773, 3.992], [4.015, 11.196, 8.428], [4.623, 1.107, 10.201], [7.667, 2.371, 9.994], [7.274, 5.72, 2.274], [0.163, 5.798, 7.187], [2.769, 7.699, 2.785], [3.376, 1.868, 6.469], [8.946, 9.986, 6.44], [8.089, 6.344, 8.047], [10.309, 0.207, 10.618], [7.052, 11.145, 7.389], [3.85, 10.349, 1.576], [2.876, 7.013, 6.303], [5.46, 0.15, 0.576], [8.601, 8.612, 4.566], [9.17, 6.574, 3.452], [4.434, 6.44, 8.941], [11.329, 1.575, 8.944], [2.182, 7.571, 10.487], [10.582, 2.999, 3.015], [6.974, 10.443, 10.985], [5.427, 4.097, 7.372], [10.689, 7.019, 1.593], [2.025, 10.745, 11.51], [11.078, 3.823, 0.172], [1.117, 2.991, 10.181], [2.26, 1.085, 3.89], [5.26, 8.794, 7.189], [10.835, 11.528, 5.746], [10.291, 5.894, 11.096], [10.149, 2.201, 5.634], [0.695, 7.882, 6.171], [7.412, 9.955, 3.065], [9.189, 2.475, 0.219], [6.538, 7.959, 5.45], [8.1, 2.809, 4.64], [0.822, 9.506, 7.952], [8.186, 0.097, 9.455], [6.624, 5.794, 6.208], [9.647, 4.922, 7.165], [9.488, 2.725, 7.893], [1.277, 3.694, 5.139], [1.451, 6.872, 1.087], [2.891, 2.204, 1.91], [5.266, 1.086, 5.44], [4.737, 8.162, 1.561]]}}, "structure_relaxed_by_dft": {"cubic_cell_side_angstrom": 11.549, "positions_angstrom": {"N": [[3.839, 3.381, 7.266], [7.375, 4.144, 10.476], [9.913, 0.925, 0.619], [5.47, 10.443, 7.604], [1.323, 4.516, 6.705], [1.866, 4.705, 3.826], [2.803, 0.547, 7.439], [2.227, 4.219, 9.576], [5.248, 4.936, 8.953], [11.252, 3.145, 4.618], [4.507, 4.193, 11.497], [11.525, 3.787, 1.868], [3.285, 6.108, 7.71], [5.839, 2.305, 9.892], [2.227, 2.26, 5.263], [2.036, 5.225, 0.82], [3.781, 8.521, 6.433], [5.372, 7.857, 8.675], [3.546, 6.519, 10.422], [6.598, 1.072, 6.623]], "Si": [[3.058, 4.974, 10.987], [6.837, 7.177, 0.469], [10.18, 0.5, 2.327], [4.145, 11.266, 3.966], [2.605, 9.647, 9.515], [8.003, 5.734, 10.322], [8.677, 8.616, 8.382], [6.43, 1.851, 1.895], [1.309, 8.982, 4.069], [1.648, 4.15, 2.144], [5.391, 8.72, 3.659], [10.799, 8.698, 9.359], [2.634, 4.492, 7.874], [8.259, 3.484, 2.183], [1.027, 0.226, 7.471], [11.384, 9.888, 11.289], [6.644, 8.455, 9.752], [4.812, 3.526, 1.537], [7.994, 9.144, 1.034], [5.675, 3.965, 10.277], [10.212, 9.353, 1.649], [8.6, 5.021, 5.109], [7.994, 0.603, 3.265], [0.24, 6.622, 9.404], [3.156, 5.881, 4.152], [5.237, 4.971, 3.362], [0.425, 11.19, 3.684], [7.267, 2.645, 6.887], [3.482, 9.338, 4.915], [2.488, 1.478, 11.261], [5.901, 2.814, 4.001], [4.039, 11.185, 8.422], [4.597, 1.11, 10.194], [7.623, 2.362, 10.054], [7.274, 5.706, 2.348], [0.183, 5.84, 7.142], [2.683, 7.621, 2.713], [3.416, 1.885, 6.465], [8.989, 10.008, 6.425], [8.108, 6.372, 8.043], [10.273, 0.212, 10.587], [7.085, 11.172, 7.386], [3.849, 10.318, 1.579], [2.918, 7.009, 6.297], [5.413, 0.123, 0.561], [8.635, 8.665, 4.545], [9.194, 6.613, 3.489], [4.428, 6.448, 8.954], [11.308, 1.604, 8.962], [2.144, 7.557, 10.448], [10.608, 2.867, 2.998], [6.922, 10.415, 10.983], [5.437, 4.124, 7.403], [10.642, 7.052, 1.587], [2.026, 10.742, 11.521], [11.031, 3.856, 0.157], [1.092, 3.009, 10.2], [2.3, 1.138, 3.888], [5.312, 8.773, 7.182], [10.916, 11.532, 5.771], [10.236, 5.936, 11.097], [10.158, 2.163, 5.627], [0.771, 7.932, 6.156], [7.299, 9.96, 3.11], [9.18, 2.481, 0.262], [6.609, 7.91, 5.45], [8.165, 2.785, 4.559], [0.839, 9.543, 7.951], [8.155, 0.078, 9.477], [6.667, 5.76, 6.216], [9.677, 4.963, 7.149], [9.522, 2.762, 7.832], [1.274, 3.701, 5.133], [1.378, 6.874, 1.042], [2.88, 2.255, 1.891], [5.304, 1.128, 5.427], [4.698, 8.099, 1.568]]}}, "run_times": ["melt and quenches on learned NEPs in LAMMPS, and an anneal on PET-MAD-S 1.6, 6 runs (97 to 104 atoms): 4,584 to 5,149 s each on 4 vCPUs (AMD EPYC).", "r²SCAN+rVV10 relaxation in VASP, 6 runs (97 to 104 atoms): 535 to 2,366 s each on 16 vCPUs (AMD EPYC).", "r²SCAN response to a field in VASP, 2 runs (97 to 104 atoms): 2,293 to 4,468 s each on 16 vCPUs (AMD EPYC).", "r²SCAN+rVV10 force constants in VASP, 2 runs (97 to 104 atoms): 824 to 880 s each on 16 vCPUs (AMD EPYC).", "r²SCAN+rVV10 elastic constants in VASP, 6 runs (97 to 104 atoms): 823 to 1,789 s each on 16 vCPUs (AMD EPYC).", "HSE06 levels in VASP, 4 runs (97 to 104 atoms): 124 to 643 s each on 16 vCPUs (AMD EPYC).", "r²SCAN optical spectrum in VASP, 4 runs (97 to 104 atoms): 530 to 964 s each on 16 vCPUs (AMD EPYC).", "r²SCAN response to a field in VASP, with no result, 2 runs: 94 to 98 s each on 16 vCPUs (AMD EPYC)."]}